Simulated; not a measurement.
{"formula": "Na2B8O13", "space_group": "P2_1/c", "property": "relaxed structure and ground state", "method": {"name": "PBEsol", "program": "VASP 6.6.1", "in_general": "The crystal is relaxed with density functional theory in VASP, a plane-wave PAW code, using PBEsol, a GGA functional, with spin. DFT starts from a learned potential's guess (PET-MAD or PET-OMat) where that lies near the starting structure, and from the starting structure too where the guess goes far. A few collinear magnetic orders are tried wherever a moment survives, and the relaxation keeps the starting symmetry unless such an order lowers it. All this is at 0 K, for perfectly ordered crystals, without zero-point energy, spin–orbit coupling, a Hubbard U or long-range dispersion forces. VASP gives the energies, forces and stresses, and our own optimiser moves the atoms and the cell, with the stress corrected for the finite cutoff."}, "values": {"volume_Å3_per_atom": 10.74, "density_g_per_cm3": 2.29, "formation_energy_eV_per_atom": -2.453, "band_gap_eV": 5.44, "least_direct_gap_eV": 5.44, "magnetic_order": "none"}, "structure": {"cell": {"a": 8.48, "b": 17.897, "c": 6.543, "beta": 95.77}, "sites": [["Na", "4e", 0.0393, 0.138, 0.4164], ["Na", "4e", 0.4181, 0.6006, 0.4563], ["B", "4e", 0.017, 0.6728, 0.514], ["B", "4e", 0.19, 0.0812, 0.9385], ["B", "4e", 0.198, 0.0112, 0.5922], ["B", "4e", 0.2382, 0.2154, 0.9187], ["B", "4e", 0.2562, 0.5072, 0.7407], ["B", "4e", 0.2562, 0.7457, 0.9713], ["B", "4e", 0.3119, 0.6093, 0.9932], ["B", "4e", 0.4786, 0.2034, 0.4458], ["O", "4e", 0.0423, 0.104, 0.0252], ["O", "4e", 0.0745, 0.2287, 0.9084], ["O", "4e", 0.1493, 0.0635, 0.7212], ["O", "4e", 0.1657, 0.6901, 0.4599], ["O", "4e", 0.1836, 0.0333, 0.3858], ["O", "4e", 0.2003, 0.6753, 0.9698], ["O", "4e", 0.2512, 0.5588, 0.1437], ["O", "4e", 0.2719, 0.02, 0.0497], ["O", "4e", 0.3014, 0.1469, 0.944], ["O", "4e", 0.3201, 0.2188, 0.4016], ["O", "4e", 0.3223, 0.5753, 0.7923], ["O", "4e", 0.4183, 0.7394, 0.4841], ["O", "4e", 0.4695, 0.6335, 0.0809]], "relaxed_in": "PBEsol", "starting_structure": "a measured one from the Crystallography Open Database", "before_relaxation": {"space_group": "P2_1/c", "cell": {"a": 8.429, "b": 17.796, "c": 6.542, "beta": 96.49}, "sites": [["Na", "4e", 0.0367, 0.1374, 0.4181], ["Na", "4e", 0.4234, 0.5994, 0.459], ["B", "4e", 0.0231, 0.6733, 0.5148], ["B", "4e", 0.1859, 0.0818, 0.9384], ["B", "4e", 0.199, 0.0115, 0.5938], ["B", "4e", 0.2327, 0.216, 0.9183], ["B", "4e", 0.2561, 0.5058, 0.7429], ["B", "4e", 0.2626, 0.7448, 0.9731], ["B", "4e", 0.3181, 0.6079, 0.9918], ["B", "4e", 0.4724, 0.2023, 0.4463], ["O", "4e", 0.0363, 0.1046, 0.0232], ["O", "4e", 0.0693, 0.2287, 0.9068], ["O", "4e", 0.1474, 0.0622, 0.7236], ["O", "4e", 0.171, 0.691, 0.4608], ["O", "4e", 0.1824, 0.0334, 0.3888], ["O", "4e", 0.2062, 0.6745, 0.969], ["O", "4e", 0.2563, 0.5578, 0.1435], ["O", "4e", 0.2702, 0.0218, 0.0526], ["O", "4e", 0.2964, 0.148, 0.9417], ["O", "4e", 0.3143, 0.2179, 0.403], ["O", "4e", 0.3257, 0.573, 0.7921], ["O", "4e", 0.4237, 0.7405, 0.4891], ["O", "4e", 0.4761, 0.6324, 0.0766]]}}, "measured": ["The calculation began from the structure of COD 8103738 (Zeitschrift fuer Kristallographie (149,1979-) 217 444 2002)."], "notes_on_the_results": {"notes": ["Relaxed Na₂B₈O₁₃: space group P2_1/c, 92 atoms in the primitive cell, 10.74 Å³ per atom, 2.29 g/cm³", "Neighbours: Na1 has 7 O at 2.26 to 2.84 Å [1 more O at 3.02 Å]. Na2 has 8 O (7 at 2.46 to 2.68 and 1 at 3.00 Å). B1, B3, B4, B5, B6 and B8 have 3 O at 1.34 to 1.40 Å. B2 and B7 have 4 O at 1.45 to 1.51 Å. O1, O2, O3, O4, O11, O12 and O13 have 2 B at 1.34 to 1.48 Å (116 to 134° apart) and 1 Na at 2.40 to 2.68 Å. O5 has 2 B at 1.39 and 1.40 Å (121° apart) and 1 Na at 2.26 Å. O6 and O9 have 2 B (1 at 1.34 to 1.35 and 1 at 1.51 Å) (118 to 121° apart) and 1 Na at 2.33 to 2.54 Å. O7 and O8 have 2 B at 1.36 to 1.47 Å (122 to 130° apart) and 2 Na (1 at 2.48 to 2.59 and 1 at 2.84 to 3.00 Å). O10 has 2 B at 1.37 and 1.38 Å (130° apart) and 1 Na at 2.80 Å. The shortest Na–B distance is 2.82 Å and Na–Na 3.88 Å.", "Formation energy: −2.453 eV per atom, from bcc Na (space group Im-3m), α-rhombohedral B (space group R-3m) and O₂ molecules.", "Magnetism: no moments survive from a start with parallel spins.", "Band gap (PBEsol): 5.44 eV, direct, at Γ."]}, "run_times": {"this_calculation": ["The learned potential PET-MAD, first guess at the structure, which DFT may not use (92 atoms): 47 s on 4 vCPUs (AMD EPYC).", "VASP, PBEsol single point, 2 runs (92 atoms): 8.0 min (6 k-points, spin-polarised, light settings) and 20 min (24 k-points) on 32 vCPUs (AMD EPYC).", "The learned potential PET-OMat, finite-difference Hessian to precondition DFT's relaxation (92 atoms): 58 s on 4 vCPUs (AMD EPYC).", "VASP, PBEsol relaxation (92 atoms, 6 k-points, 7 steps): 34 min on 32 vCPUs (AMD EPYC).", "VASP, PBEsol single point with band energies (92 atoms, 12 k-points, bands at 39 k-points): 42 min on 32 vCPUs (AMD EPYC).", "Together these used 55 vCPU-hours."]}}